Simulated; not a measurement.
{"material": "amorphous Hf₃₇Al₃₃La₃₀ oxide", "nominal_atomic_percent": {"Al": 12.29, "Hf": 13.78, "La": 11.17, "O": 62.76}, "how_its_cells_were_made": "The learned potential PET-MAD-S 1.6 cooled 6 melts of about 102 atoms (starting temperature 4300 to 4500 K) at 94 to 99 K/ps, with its pressure corrected to DFT's, to 45% of their starting temperature, and then to 300 K in a few ps. VASP, in r²SCAN+rVV10 without spin, then relaxed each glass's atoms and volume at 0 K. Springs kept the hot anions from pairing. So fast a quench leaves more disorder than a real glass has, and the composition may really crystallise or unmix.", "cell": "Number 4 of 6. One cell's values scatter about the glass's.", "atoms_in_the_cell": {"Al": 12, "Hf": 14, "La": 12, "O": 64}, "structure": {"method": "A learned potential's quench, last relaxed in r²SCAN+rVV10 by our DFT code.", "cubic_cell_side_angstrom": 11.036, "positions_angstrom": {"Al": [[1.78, 8.85, 6.05], [4.65, 10.88, 10.85], [8.42, 10.08, 8.75], [3.31, 10.74, 8.2], [4.47, 7.78, 1.08], [1.22, 0.81, 5.49], [3.27, 7.52, 3.6], [5.56, 9.9, 2.68], [1.4, 3.5, 5.12], [3.48, 4.79, 9.71], [4.48, 8.65, 6.31], [3.83, 2.43, 0.15]], "Hf": [[1.14, 2.28, 8.59], [0.87, 3.79, 0.34], [10.18, 2.06, 3.56], [3.13, 7.91, 9.39], [7.17, 6.91, 7.28], [9.24, 4.93, 1.55], [5.08, 0.68, 5.61], [1.39, 7.01, 1.18], [0.34, 9.44, 3.2], [9.35, 4.26, 8.51], [7.08, 3.39, 5.28], [8.98, 1.3, 7.03], [1.0, 6.06, 7.73], [6.74, 2.22, 2.31]], "La": [[5.97, 2.39, 8.44], [8.97, 1.86, 10.75], [10.41, 6.27, 4.8], [8.58, 9.48, 1.47], [4.13, 5.0, 6.27], [6.73, 6.65, 3.73], [8.38, 9.83, 5.07], [1.16, 10.5, 10.94], [3.02, 1.15, 2.85], [4.06, 4.53, 2.52], [6.45, 5.38, 10.66], [9.63, 7.42, 9.77]], "O": [[4.94, 4.51, 8.59], [0.54, 4.27, 8.63], [7.91, 5.84, 8.82], [3.09, 0.49, 5.28], [3.21, 6.66, 1.96], [8.7, 5.45, 3.39], [7.82, 0.69, 8.81], [5.3, 2.8, 5.99], [2.38, 3.03, 1.37], [5.5, 9.75, 0.87], [1.44, 2.29, 6.55], [2.95, 6.05, 8.39], [9.99, 5.99, 7.53], [5.19, 1.43, 10.32], [7.2, 1.14, 6.0], [5.8, 6.66, 1.62], [2.72, 3.08, 9.68], [1.43, 7.65, 3.32], [2.68, 8.44, 0.27], [7.69, 0.73, 1.35], [5.67, 9.77, 5.74], [0.46, 1.88, 10.57], [9.91, 10.96, 2.97], [4.6, 7.06, 10.39], [3.17, 0.65, 0.42], [10.11, 2.19, 8.44], [9.42, 9.9, 10.23], [7.77, 3.39, 9.51], [7.64, 3.64, 1.18], [10.27, 1.08, 5.53], [4.59, 0.62, 7.55], [0.21, 5.44, 1.7], [5.21, 7.35, 7.18], [4.47, 4.19, 0.07], [1.56, 5.08, 6.06], [11.03, 8.56, 1.16], [10.79, 3.85, 4.49], [8.18, 2.32, 3.84], [4.85, 2.31, 1.74], [0.69, 7.61, 6.41], [3.0, 3.62, 4.38], [9.94, 4.47, 10.56], [1.74, 0.32, 8.56], [3.19, 8.31, 5.18], [9.26, 10.31, 7.22], [6.16, 3.91, 3.55], [4.25, 8.75, 2.75], [9.71, 8.38, 3.65], [8.1, 7.59, 5.69], [6.68, 5.29, 5.97], [10.3, 2.97, 1.73], [5.48, 0.46, 3.49], [7.04, 9.12, 3.16], [1.5, 10.61, 2.14], [1.11, 1.77, 4.01], [2.02, 5.46, 10.84], [8.58, 6.63, 0.65], [4.4, 6.27, 4.27], [1.02, 7.63, 9.3], [8.47, 3.38, 6.82], [7.75, 8.47, 8.57], [0.9, 10.08, 5.15], [3.01, 9.15, 7.4], [3.96, 9.86, 9.57]]}}, "density": {"method": "The volume that VASP's r²SCAN+rVV10 gave after the learned potential's quench.", "known_error": "It was 4% from the measured density (root mean square) in 45 oxide glasses and dense films.", "g_per_cm3": 6.81}, "thermal_conductivity": {"method": "Calculated by the harmonic theory of Allen and Feldman, in r²SCAN+rVV10 without spin, by our plane-wave PAW DFT code. That relaxed the cell's atoms again at its volume, to 0.003 eV/Å, and found its force constants by perturbation theory, at 500 eV and Γ. They were interpolated to 4×4×4 wavevectors, with the long-ranged forces of the Born charges. A mode's diffusivity sums its couplings to the others by the heat flux, and we gave that sum's delta function a Gaussian's standard deviation of 1.1 meV, which is four spacings of the lower half of the modes. The modes have Bose–Einstein statistics, and the structure is frozen at every temperature. Anharmonicity, the long free paths of sound waves, any electrons' heat and a film's interfaces are left out.", "known_error": "It usually reads low, and it failed its check on films. For about 55 bulk oxide glasses at room temperature, it gave a median 0.8 of the measured value, and 0.65 to 1.1 for eight in ten. About a quarter of those were measured as diffusivities, which we multiplied by our own heat capacities. For 19 oxide and nitride films the median was 0.8 too, but that range was 0.5 to 1.6, and it predicted the changes between one laboratory's films no better than assuming none. In–Zn and In–Ga–Zn oxides read 0.45 to 0.75, and no oxide of Hf or Zr could be checked. Other temperatures are nearly unchecked, and the cold values can be much lower still, as Si₃N₄'s was at 100 K.", "at_300_k_w_per_m_k": 0.789, "along_x_y_and_z_at_300_k_w_per_m_k": [0.775, 0.812, 0.78], "by_temperature_w_per_m_k": {"100 K": 0.385, "150 K": 0.537, "200 K": 0.651, "250 K": 0.732, "300 K": 0.789, "400 K": 0.861, "500 K": 0.901, "600 K": 0.924}}, "dielectric_response": {"method": "Perturbation theory in r²SCAN+rVV10 by our DFT code, on a shifted 2×2×2 mesh, with the ions' part from the harmonic modes at Γ. One soft mode can dominate that part in a cell.", "known_error": "These weren't themselves checked against measurements. In 356 oxide cells both constants were a median 2% above those of a method in VASP, whose static constant erred by about 25% against measured oxides. That one was 1.6 to 1.8 times too high for five of nine films with much La or Zr, and only 0.4 to 0.6 of the four highest measured constants, those of Nb₂O₅, SrTa₂O₆, LaLuO₃ and a bismuth borate.", "electronic_dielectric_constant": 3.93, "static_dielectric_constant": 19.9, "mean_born_charges_e": {"Al": 2.92, "Hf": 4.81, "La": 4.12, "O": -2.37}}, "run_times": ["r²SCAN+rVV10 relaxation, perturbation theory with a field and Allen–Feldman sums in our DFT code (102 atoms): 619 s on 16 vCPUs (AMD EPYC)."]}